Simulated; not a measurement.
{"formula": "Ni3RhCu", "space_group": "P2_1/m", "property": "Bader charges", "method": {"name": "r²SCAN, with Bader's analysis of the density", "program": "our DFT code", "known_error": "In our tests on over 100 crystals, our DFT code's and VASP's mean charges of an element differed by 0.01 e in the median, and by about 0.3 e at most, in perchlorates, where our DFT code's match a calculation with all the electrons."}, "notes": ["A Bader charge is not an oxidation state: in a salt it's usually smaller, and in an alloy it also counts how the atoms share the space.", "Our own script averages the atoms' charges, and gives any maximum of the density on a bond between two like atoms of a non-metal or metalloid to those atoms.", "Electrons between the atoms, as in an electride, count as an atom's unless the density has a maximum there.", "The remaining notes are on the crystal's structure and ground state.", "r²SCAN can give a metal moments that are too large, or that the real one lacks, and can choose the wrong order."], "caution": "The crystal's structure or ground state is in some doubt; see the notes after the results.", "structure": {"cell": {"a": 4.399, "b": 4.15, "c": 6.652, "beta": 108.83}, "sites": [["Ni", "2e", 0.0621, 0.25, 0.3033], ["Ni", "2e", 0.258, 0.25, 0.6947], ["Ni", "2e", 0.8724, 0.25, 0.8989], ["Rh", "2e", 0.4613, 0.25, 0.106], ["Cu", "2e", 0.668, 0.25, 0.5087]], "relaxed_in": "r²SCAN", "starting_structure": "a calculated one from the Alexandria database"}, "values": {"mean_charges_e": {"Ni": 0.06, "Rh": -0.25, "Cu": 0.06}, "mean_basin_volumes_Å3": {"Ni": 10.8, "Rh": 14.3, "Cu": 10.9}}, "ground_state": {"method": "r²SCAN", "program": "our DFT code", "energy_above_hull_meV_per_atom": 56, "magnetic_order": "ferromagnetic"}, "notes_on_the_results": {"notes": ["The remaining notes are on the crystal's structure and ground state.", "The ground state leaves out spin–orbit coupling, which is strong on Rh, and can change or remove the moments, and with them the order and any gap."]}, "run_times": {"this_property": ["Our DFT code, r²SCAN single point with Bader charges (10 atoms, 768 k-points, spin-polarised): 1.8 min on 16 vCPUs (Intel Xeon)."]}}